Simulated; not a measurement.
{"formula": "BiO2", "space_group": "I4/m", "property": "electric field gradients and quadrupole couplings", "method": {"name": "r²SCAN", "program": "dft", "known_error": "In our tests on 74 crystals, 83 quadrupole couplings of various elements lay typically 10% from the measured ones, and within 25% four times in five, though small ones can be far off."}, "notes": ["The gradients are for atoms at rest. Vzz is the tensor's principal value of largest size. A coupling is the size of eQVzz/h, for the isotope's tabulated quadrupole moment Q (Stone, IAEA, INDC(NDS)-0833, 2021, and for Bi arXiv:2503.19488). A site's number counts its element's sites in the structure's order. The gradients are calculated with harder PAW data than usual, which can change the gradients at elements other than Bi by about a tenth.", "Spin–orbit coupling is left out, which can move the gradients at and beside Bi. In our tests it moved some heavy elements' by next to nothing, and Bi's in Bi₂Se₃ by over half."], "caution": "Some of these results are doubtful; see the notes after them.", "values": {"sites": {"Bi": {"Vzz_1e21_V_per_m2": 16.8, "asymmetry": 0.08, "Vzz_axis": "at right angles to c", "isotope": "209Bi", "quadrupole_coupling_size_MHz": 172, "highest_NQR_line_MHz": 28.6}, "O1": {"Vzz_1e21_V_per_m2": -11.0, "asymmetry": 0.04, "isotope": "17O", "quadrupole_coupling_size_MHz": 6.82, "highest_NQR_line_MHz": 2.05}, "O2": {"Vzz_1e21_V_per_m2": -9.53, "asymmetry": 0.03, "isotope": "17O", "quadrupole_coupling_size_MHz": 5.9, "highest_NQR_line_MHz": 1.77}}}, "structure": {"cell": {"a": 11.593, "c": 3.546}, "sites": [["Bi", "8h", 0.1571, 0.3448, 0], ["O", "8h", 0.0319, 0.665, 0], ["O", "8h", 0.2729, 0.6623, 0]], "relaxed_in": "r²SCAN", "starting_structure": "a calculated one from the Materials Project"}, "ground_state": {"method": "r²SCAN", "program": "dft", "energy_above_hull_meV_per_atom": 198, "magnetic_order": "none"}, "notes_on_the_results": {"notes": ["Among the atoms of Bi, Vzz lies along 2 different directions.", "By Löwdin's projections, Bi's p orbital along the axis of Vzz holds 0.52 electrons, and the two across it 0.54 each on average. These counts move charge from anions to cations, so they compare only between sites with like neighbours, and to about 0.03 electron. In our tests an imbalance of under 0.2 electron followed the gradient poorly.", "At O1 and O2, a coarser mesh of k-points may change the gradient by up to a quarter, or by 0.04 × 10²¹ V/m² where it is small.", "The remaining notes are on the crystal's structure and ground state.", "Another structure of this formula, a measured one (COD 9009765) in space group C2/c, lies 198 meV per atom below the crystal.", "By the formula's charges, its Bi has a partly filled s shell, so in the real crystal those ions may split into two valences and open a gap. In our tests BaBiO₃, SrBiO₃ and BiO₂ were metals with one Bi site, but had gaps in lower forms with two."]}, "run_times": {"this_property": ["r²SCAN single point with electric field gradients, 2 runs (12 atoms, 800 eV cutoff): 16 s (375 k-points) and 23 s (768 k-points) on 16 vCPUs (AMD EPYC).", "r²SCAN single point (12 atoms, 375 k-points): 9 s on 16 vCPUs (AMD EPYC).", "Together these used 13 vCPU-minutes."]}}